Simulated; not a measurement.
{"formula": "Na2Mn2(C2O4)3·2H2O", "space_group": "P2_1/c", "property": "effective masses", "method": {"name": "r²SCAN+U+rVV10 without spin–orbit coupling or phonons, as the bare bands' conductivity masses, averaged over each edge's carriers at 300 K", "program": "The DFT code and BoltzTraP2 26.3.1"}, "notes": ["A carrier's mass is the harmonic mean over directions.", "The distance to the next band is the least at one k-point, among the states within 0.1 eV of the edge.", "The moments are held in their order, which a real crystal may have lost at 300 K. Another order, even of nearly the same energy, can halve or double a heavy mass.", "Values are capped at 50 mₑ. A heavier mass is only rough, and the interpolation's noise can make it far too light.", "These masses can depend strongly on the U, and with the same U two codes differed by a quarter in one of our tests. Real carriers in such a crystal may hop as small polarons, which are left out.", "The remaining notes are on the crystal's structure and ground state.", "In our tests on oxides of divalent Mn or Ni, the gap in r²SCAN with a U was mostly too narrow, by up to 1.8 eV.", "r²SCAN+U+rVV10 can choose the wrong magnetic order, or give one to a crystal that really has none."], "caution": "Some of these results are doubtful; see the notes after them.", "values": {"electron_mass_mₑ": 35, "electron_masses_by_direction_mₑ": {"along b": 22, "at 10° from c": 41, "at 10° from the normal to the bc plane": "over 50"}, "electron_density_of_states_mass_mₑ": 19, "effective_density_of_conduction_states_at_300_K_per_cm3": 2.1e+21, "distance_to_the_next_conduction_band_of_its_spin_eV": 0.0, "hole_mass_mₑ": "over 50", "hole_masses_by_direction_mₑ": {"along b": 36, "along c": "over 50", "normal to the bc plane": "over 50"}, "hole_density_of_states_mass_mₑ": 20, "effective_density_of_valence_states_at_300_K_per_cm3": 2.3e+21, "distance_to_the_next_valence_band_of_its_spin_eV": 0.0}, "structure": {"cell": {"a": 5.931, "b": 15.628, "c": 7.014, "beta": 99.76}, "sites": [["Na", "4e", 0.0337, 0.1809, 0.1995], ["Mn", "4e", 0.2317, 0.102, 0.7981], ["H", "4e", 0.3306, 0.0222, 0.1505], ["H", "4e", 0.4602, 0.1133, 0.1616], ["C", "4e", 0.006, 0.5378, 0.0718], ["C", "4e", 0.29, 0.6577, 0.7009], ["C", "4e", 0.4413, 0.7389, 0.7432], ["O", "4e", 0.0782, 0.6694, 0.6552], ["O", "4e", 0.0912, 0.1059, 0.491], ["O", "4e", 0.1104, 0.526, 0.241], ["O", "4e", 0.3186, 0.0818, 0.1066], ["O", "4e", 0.3505, 0.2301, 0.7699], ["O", "4e", 0.3489, 0.6941, 0.2874], ["O", "4e", 0.3939, 0.5872, 0.7158]], "relaxed_in": "r²SCAN+U+rVV10 (U = 1.7 eV on Mn)", "starting_structure": "a measured one from the Crystallography Open Database"}, "ground_state": {"method": "r²SCAN+U+rVV10", "program": "dft", "energy_above_hull_meV_per_atom": 83, "magnetic_order": "antiferromagnetic"}, "notes_on_the_results": {"notes": ["Electrons: 21.8 mₑ along b, 40.6 at 10° from c and 62 at 10° from the normal to the bc plane, with a harmonic mean of 34.6. Their density-of-states mass, with all bands and valleys, is 19.1 mₑ. At the edge's own wavevector, the next band of its spin lies 0.03 eV higher. Among the states within 0.1 eV of the edge, that vertical distance falls to zero.", "Holes: 36.0 mₑ along b, 55 along c and over 2700 normal to the bc plane, with a harmonic mean of 65. Their density-of-states mass, with all bands and valleys, is 20.4 mₑ. Two bands of one spin meet at the edge, to within 5 meV.", "The magnetic cell is twice as large as the crystal's primitive cell. That folds the bands, so the next band can be the same one, brought from another wavevector."], "on_the_method": {"known_error": "We have no test on magnets or on bands as narrow as its electrons' and holes', whose masses depend strongly on the functional and the U, and whose real carriers often hop as small polarons."}}, "run_times": {"this_property": ["r²SCAN+U+rVV10 single point with band energies, 8 runs (112 atoms, 36 k-points, spin-polarised): from 71 s (bands at 2 k-points) to 8.7 min (bands at 160 k-points) on 16 vCPUs (AMD EPYC), summing to 43 min.", "BoltzTraP2, band interpolation and Boltzmann transport (112 atoms, 40 bands, 110 irreducible k-points): 6 s on 4 vCPUs (AMD EPYC).", "Together these used 12 vCPU-hours."]}}